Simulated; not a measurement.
{"formula": "Rb2PbMgF6", "space_group": "Fm-3m", "property": "band gap", "method": {"name": "HSE06, without phonons or spin–orbit coupling, but for the values that name the coupling", "program": "our DFT code", "known_error": "In our tests on ten halides of Tl or Pb, HSE06 without spin–orbit coupling missed the measured gap by 0.3 eV on average, either way."}, "notes": ["The change that spin–orbit coupling makes to the gap is from HSE06 made self-consistent with it.", "In our tests on five halides of Tl or Pb, HSE06's gap with the coupling was 0.4 to 1.0 eV narrower than the measured one."], "values": {"band_gap_eV": 6.58, "gap_type": "indirect", "valence_top_at": "W", "conduction_bottom_at": "L", "least_direct_gap_eV": 6.74, "least_direct_gap_at": "L", "band_gap_with_spin_orbit_eV": 5.83, "least_direct_gap_with_spin_orbit_eV": 6.11}, "structure": {"cell": {"a": 8.801}, "sites": [["Rb", "8c", 0.25, 0.25, 0.25], ["Pb", "4a", 0, 0, 0], ["Mg", "4b", 0.5, 0.5, 0.5], ["F", "24e", 0.2739, 0, 0]], "relaxed_in": "r²SCAN", "starting_structure": "a calculated one from the Alexandria database"}, "ground_state": {"method": "r²SCAN", "program": "our DFT code", "energy_above_hull_meV_per_atom": 19, "band_gap_eV": 5.74, "band_gap_with_spin_orbit_eV": 4.95, "magnetic_order": "none"}, "repeats": [{"of": "relaxation and ground state", "report": ["VASP relaxed Rb₂PbMgF₆ again in r²SCAN, from our DFT code's structure but with its own starting spins, with VASP's own PAW files and energies of the elements. Our DFT code's values are in brackets.", "It has space group Fm-3m, with a = 8.799 Å (8.801 Å), and no atom shifted by more than 0.004 Å within the cell.", "Formation energy: −3.119 eV per atom (−3.105).", "Volume: 17.03 Å³ per atom (17.04).", "Gap in HSE06: 6.60 eV (6.58).", "Gap in r²SCAN: 5.76 eV (5.74).", "For the gap, VASP ran HSE06 on a coarse k-mesh. Its gap is corrected by the change in our DFT code's from that mesh to the ground state's, which is under 0.01 eV."], "run_times": {"this_calculation": ["The learned potential PET-OMat, finite-difference Hessian to precondition DFT's relaxation (10 atoms): 11 s on 4 vCPUs (AMD EPYC).", "Our DFT code, HSE06 single point with band energies (10 atoms, 16 k-points, bands at 2 k-points): 6 s on 16 vCPUs (AMD EPYC)."]}}], "run_times": {"this_property": ["Our DFT code, HSE06 single point with band energies, 2 runs (10 atoms, 3×3×3 k-mesh): 9 s (bands at 4 k-points) and 9 s (bands at 2 k-points) on 16 vCPUs (Intel Xeon).", "Our DFT code, HSE06+SOC single point with band energies (10 atoms, 3×3×3 k-mesh, bands at 2 k-points): 52 s on 16 vCPUs (Intel Xeon).", "Together these used 19 vCPU-minutes."]}}